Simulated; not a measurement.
{"formula": "LaP", "space_group": "Fm-3m", "property": "formation and cohesive energy", "units": {"formation energy": "eV per atom", "cohesive energy": "eV per atom"}, "notes": ["The measured volume is a single paper's, mostly at room temperature, and other papers' can differ from it by 1 or 2%.", "These energies are for 0 K, without zero-point motion, and without spin–orbit coupling unless their method names it.", "The starting structure is a measured one from the Crystallography Open Database, with 2 atoms in the primitive cell.", "A method without structure_from relaxed the crystal itself. Its time sums all of its runs on this crystal, with any search of magnetic orders. A method with structure_from starts from that ground state, whose runs its time leaves out, and so does one with relaxed_again_from, which then relaxes the crystal by its own method. Runs on elements and free atoms, which many crystals share, are mostly left out too. Machines differ, so like runs' times can differ severalfold. K-points are counted before symmetry."], "calculated": {"the local density approximation": [{"method": "LDA", "program": "our DFT code", "notes": ["Its PAW files were made for PBE, and in tests two programs' LDA formation energies typically differed by 0.01 eV per atom, and by 0.02 in oxides."], "values": {"formation energy": -1.552}, "volume_above_measured_percent": -4.2, "vCPU_hours": 0.021, "longest_run": "Our DFT code, LDA relaxation (2 atoms, 16×16×16 k-mesh, 4 steps): 5 s on 4 vCPUs (AMD EPYC)"}], "GGAs": [{"method": "AM05", "program": "VASP 6.6.1", "values": {"formation energy": -1.539}, "volume_above_measured_percent": -2.1}, {"method": "BLYP", "program": "our DFT code", "values": {"formation energy": -1.677}, "volume_above_measured_percent": 6.7, "vCPU_hours": 0.016, "longest_run": "Our DFT code, BLYP relaxation (2 atoms, 12×12×12 k-mesh, 4 steps): 4 s on 4 vCPUs (AMD EPYC)"}, {"method": "PBE", "program": "VASP 6.6.1", "values": {"formation energy": -1.594}, "volume_above_measured_percent": 1.4}, {"method": "PBE", "program": "our DFT code", "values": {"formation energy": -1.595}, "volume_above_measured_percent": 1.4, "vCPU_hours": 0.022, "longest_run": "Our DFT code, PBE relaxation (2 atoms, 16×16×16 k-mesh, 4 steps): 6 s on 4 vCPUs (AMD EPYC)"}, {"method": "PBEsol", "program": "our DFT code", "values": {"formation energy": -1.561}, "volume_above_measured_percent": -2.3, "vCPU_hours": 0.024, "longest_run": "Our DFT code, PBEsol relaxation (2 atoms, 16×16×16 k-mesh, 4 steps): 5 s on 4 vCPUs (AMD EPYC)"}, {"method": "PBEsol", "program": "VASP 6.6.1", "values": {"formation energy": -1.559}, "volume_above_measured_percent": -2.3}, {"method": "revPBE", "program": "our DFT code", "values": {"formation energy": -1.59}, "volume_above_measured_percent": 3.1, "vCPU_hours": 0.023, "longest_run": "Our DFT code, revPBE relaxation (2 atoms, 16×16×16 k-mesh, 4 steps): 6 s on 4 vCPUs (AMD EPYC)"}, {"method": "RPBE", "program": "our DFT code", "values": {"formation energy": -1.588}, "volume_above_measured_percent": 3.8, "vCPU_hours": 0.024, "longest_run": "Our DFT code, RPBE relaxation (2 atoms, 16×16×16 k-mesh, 4 steps): 6 s on 4 vCPUs (AMD EPYC)"}], "GGAs with dispersion forces": [{"method": "BEEF-vdW", "program": "VASP 6.6.1", "values": {"formation energy": -1.613}, "volume_above_measured_percent": 2.2}, {"method": "optB86b-vdW", "program": "VASP 6.6.1", "values": {"formation energy": -1.623}, "volume_above_measured_percent": -0.4}, {"method": "optB88-vdW", "program": "VASP 6.6.1", "values": {"formation energy": -1.673}, "volume_above_measured_percent": 1.2}, {"method": "PBE+D3", "program": "our DFT code", "values": {"formation energy": -1.594}, "volume_above_measured_percent": -1.9, "vCPU_hours": 0.023, "longest_run": "Our DFT code, PBE+D3 relaxation (2 atoms, 12×12×12 k-mesh, 5 steps): 4 s on 4 vCPUs (AMD EPYC)"}, {"method": "rev-vdW-DF2", "program": "VASP 6.6.1", "values": {"formation energy": -1.62}, "volume_above_measured_percent": -0.2}, {"method": "revPBE+D3", "program": "our DFT code", "values": {"formation energy": -1.573}, "volume_above_measured_percent": -3.1, "vCPU_hours": 0.026, "longest_run": "Our DFT code, revPBE+D3 relaxation (2 atoms, 12×12×12 k-mesh, 5 steps): 5 s on 4 vCPUs (AMD EPYC)"}, {"method": "rVV10", "program": "VASP 6.6.1", "values": {"formation energy": -1.603}, "volume_above_measured_percent": 3.2}, {"method": "vdW-DF-cx", "program": "VASP 6.6.1", "values": {"formation energy": -1.6}, "volume_above_measured_percent": -1.6}, {"method": "vdW-DF2", "program": "VASP 6.6.1", "values": {"formation energy": -1.702}, "volume_above_measured_percent": 8.6}, {"method": "vdW-DF3-opt2", "program": "VASP 6.6.1", "values": {"formation energy": -1.615}, "volume_above_measured_percent": -0.6}], "meta-GGAs": [{"method": "LAK", "program": "VASP 6.6.1", "values": {"formation energy": -1.782}, "volume_above_measured_percent": 5.5, "notes_on_the_results": {"notes": ["Its formation energy is from double hcp La (space group P6_3/mmc, antiferromagnetic in LAK, unlike the real metal) and black P (space group Cmce; measured enthalpies usually start from red P or else from white P, which lies higher)."]}}, {"method": "MS2", "program": "VASP 6.6.1", "values": {"formation energy": -1.659}, "volume_above_measured_percent": 0.4}, {"method": "revTPSS", "program": "VASP 6.6.1", "notes": ["In our tests this functional took one or more elements, which it isn't run on, to energies that seem too low by over 0.1 eV per atom. A compound could do the same."], "values": {"formation energy": -1.626}, "volume_above_measured_percent": 0.5}, {"method": "r²SCAN", "program": "our DFT code", "values": {"formation energy": -1.823, "cohesive energy": 5.48}, "volume_above_measured_percent": 2.3, "vCPU_hours": 0.036, "longest_run": "Our DFT code, r²SCAN relaxation (2 atoms, 12×12×12 k-mesh, 5 steps): 18 s on 4 vCPUs (Intel Xeon)"}, {"method": "r²SCAN", "program": "VASP 6.6.1", "values": {"formation energy": -1.822, "cohesive energy": 5.49}, "volume_above_measured_percent": 2.4}, {"method": "r²SCAN", "program": "ABINIT 10.8.3", "values": {"formation energy": -1.818}, "volume_above_measured_percent": 2.5}, {"method": "r²SCAN+D3", "program": "our DFT code", "values": {"formation energy": -1.829}, "volume_above_measured_percent": 0.8, "vCPU_hours": 0.033, "longest_run": "Our DFT code, r²SCAN+D3 relaxation (2 atoms, 16×16×16 k-mesh, 4 steps): 9 s on 4 vCPUs (AMD EPYC)"}, {"method": "r²SCAN+D4", "program": "our DFT code", "values": {"formation energy": -1.826}, "volume_above_measured_percent": 1.5, "vCPU_hours": 0.032, "longest_run": "Our DFT code, r²SCAN+D4 relaxation (2 atoms, 16×16×16 k-mesh, 4 steps): 9 s on 4 vCPUs (AMD EPYC)"}, {"method": "r²SCAN+rVV10", "program": "our DFT code", "values": {"formation energy": -1.819, "cohesive energy": 5.71}, "volume_above_measured_percent": 1.3, "vCPU_hours": 0.081, "longest_run": "Our DFT code, r²SCAN+rVV10 relaxation (2 atoms, 16×16×16 k-mesh, 4 steps): 27 s on 4 vCPUs (Intel Xeon)"}, {"method": "SCAN", "program": "VASP 6.6.1", "values": {"formation energy": -1.8}, "volume_above_measured_percent": 2.0}], "hybrid functionals": [{"method": "B3LYP", "program": "our DFT code", "values": {"formation energy": -1.872}, "volume_above_measured_percent": 5.5, "vCPU_hours": 0.33, "longest_run": "Our DFT code, B3LYP relaxation (2 atoms, 5×5×5 k-mesh, 5 steps): 61 s on 16 vCPUs (Intel Xeon)"}, {"method": "HSE06", "program": "our DFT code", "values": {"formation energy": -1.795}, "volume_above_measured_percent": 1.5, "vCPU_hours": 0.36, "longest_run": "Our DFT code, HSE06 relaxation (2 atoms, 5×5×5 k-mesh, 4 steps): 26 s on 16 vCPUs (Intel Xeon)"}, {"method": "HSE06+D3", "program": "our DFT code", "values": {"formation energy": -1.819}, "volume_above_measured_percent": -3.4, "vCPU_hours": 0.65, "longest_run": "Our DFT code, HSE06+D3 relaxation (2 atoms, 9×9×9 k-mesh, 5 steps): 2.2 min on 16 vCPUs (Intel Xeon)"}, {"method": "HSEsol", "program": "our DFT code", "values": {"formation energy": -1.775}, "volume_above_measured_percent": -0.7, "vCPU_hours": 0.33, "longest_run": "Our DFT code, HSEsol relaxation (2 atoms, 5×5×5 k-mesh, 4 steps): 35 s on 16 vCPUs (AMD EPYC)"}, {"method": "PBE0", "program": "our DFT code", "values": {"formation energy": -1.833}, "volume_above_measured_percent": 1.5, "vCPU_hours": 0.21, "longest_run": "Our DFT code, r²SCAN relaxation (2 atoms, 12×12×12 k-mesh, 5 steps): 18 s on 4 vCPUs (Intel Xeon)"}, {"method": "r²SCAN0", "program": "our DFT code", "values": {"formation energy": -1.974}, "volume_above_measured_percent": 2.3, "vCPU_hours": 0.13, "longest_run": "Our DFT code, r²SCAN relaxation (2 atoms, 12×12×12 k-mesh, 5 steps): 18 s on 4 vCPUs (Intel Xeon)"}, {"method": "r²SCANh", "program": "our DFT code", "values": {"formation energy": -1.886}, "volume_above_measured_percent": 2.5, "vCPU_hours": 0.62, "longest_run": "Our DFT code, r²SCANh single point with band energies (2 atoms, 7×7×7 k-mesh, bands at 4 k-points): 37 s on 16 vCPUs (AMD EPYC)"}]}, "without_a_value": [{"methods": ["HSE06 in VASP"], "why": "It gave no result. The electrons did not reach self-consistency."}, {"methods": ["r²SCAN-L in VASP"], "why": "Our set-up doesn't run it."}, {"methods": ["OFR2 in VASP"], "why": "Our set-up doesn't run it."}], "notes_on_the_results": {"notes_on_several_methods": [{"methods": ["LDA", "AM05", "BLYP", "PBE", "PBEsol", "revPBE", "RPBE", "BEEF-vdW", "optB86b-vdW", "optB88-vdW", "PBE+D3", "rev-vdW-DF2", "revPBE+D3", "rVV10", "vdW-DF-cx", "vdW-DF2", "vdW-DF3-opt2", "MS2", "revTPSS", "r²SCAN", "r²SCAN+D3", "r²SCAN+D4", "r²SCAN+rVV10", "SCAN", "B3LYP", "HSE06", "HSE06+D3", "HSEsol", "PBE0", "r²SCAN0", "r²SCANh"], "note": "Its formation energy is from double hcp La (space group P6_3/mmc) and black P (space group Cmce; measured enthalpies usually start from red P or else from white P, which lies higher)."}]}}